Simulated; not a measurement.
{"formula": "C4H7N2O3PZn", "space_group": "P2_12_12_1", "property": "refractive index and optical absorption", "method": {"name": "r²SCAN+rVV10 by independent particles, moved to HSE06's gap, without excitons, local fields, phonons or spin–orbit coupling", "program": "dft", "known_error": "In our tests on 54 crystals with direct gaps over 1.2 eV, it missed the refractive index measured below the gap by 3% on average, while Abbe numbers were about a quarter too high, and absorption near the edge was often only half the measured."}, "notes": ["Local fields would lower the index and the absorption most for light polarised perpendicular to its chains.", "The onsets share the error of HSE06's gap. In our tests on 19 crystals other than halides to which it gave over 6 eV, HSE06 missed the measured gap, mostly an edge of absorption, by 0.65 eV on average, and was usually too narrow.", "Coordinates of k are in the reciprocal axes of the conventional cell.", "The remaining notes are on the crystal's structure and ground state.", "The gap in r²SCAN+rVV10 is typically 20 to 30% too narrow, by our tests."], "values": {"refractive_index_at_long_wavelengths": 1.66, "electronic_permittivity": 2.75, "refractive_index_at_589_nm": 1.68, "refractive_index_at_589_nm_by_polarisation": {"along a": 1.69, "along b": 1.74, "along c": 1.61}, "birefringence_at_long_wavelengths": 0.118, "birefringence_at_589_nm": 0.127, "abbe_number": 44, "onset_of_direct_absorption_at_1_per_μm_eV": 6.04, "onset_above_band_gap_eV": 0.0, "onset_of_direct_absorption_at_10_per_μm_eV": 6.07, "direct_absorption_at_589_nm_per_μm": 0, "efficiency_of_an_ideal_solar_cell_0.5_μm_thick_by_direct_absorption_percent": 0.0}, "structure": {"cell": {"a": 5.16, "b": 9.601, "c": 14.246}, "sites": [["Zn", "4a", 0.0404, 0.1113, 0.0781], ["C", "4a", 0.0056, 0.8148, 0.147], ["C", "4a", 0.0435, 0.5602, 0.1783], ["C", "4a", 0.1346, 0.1462, 0.5734], ["C", "4a", 0.1396, 0.285, 0.5946], ["P", "4a", 0.0361, 0.2283, 0.8694], ["O", "4a", 0.0919, 0.1176, 0.9435], ["O", "4a", 0.1834, 0.3645, 0.8849], ["O", "4a", 0.252, 0.7557, 0.6466], ["N", "4a", 0.131, 0.6928, 0.1411], ["N", "4a", 0.1425, 0.9152, 0.1064], ["H", "4a", -0.013, 0.0852, 0.5392], ["H", "4a", 0.0193, 0.4846, 0.122], ["H", "4a", 0.007, 0.3696, 0.5811], ["H", "4a", 0.1399, 0.0765, 0.2856], ["H", "4a", 0.1246, 0.1688, 0.7849], ["H", "4a", 0.1791, 0.326, 0.3186], ["H", "4a", 0.1867, 0.5223, 0.2283]], "relaxed_in": "r²SCAN+rVV10", "starting_structure": "a measured one from the Crystallography Open Database"}, "ground_state": {"method": "r²SCAN+rVV10", "program": "dft", "energy_above_hull_meV_per_atom": 167, "magnetic_order": "none"}, "notes_on_the_results": {"notes": ["Every transition is moved up by 0.93 eV, which makes the least direct gap 6.04 eV, as in HSE06. That is also its band gap.", "The transition across r²SCAN+rVV10's least direct gap, at a point near k = (0.4, 0, 0), is allowed: its Kane energy 2|p|²/m is 1.11 eV, as a mean over polarisations (3.3 along a, 0.00 along b and 0.00 along c). That is summed over the 2 transitions within about 0.03 eV of the lowest. Another strong transition lies only 0.13 eV higher, and isn't counted.", "The polarisations' onsets lie close together: their spread, from where one reaches 1 per μm to where all do, is 0.03 eV.", "Up to 13 eV, the mean ε₂, smoothed by 0.1 eV, has peaks of 1.8 at 6.2 eV, 2.8 at 6.9 eV and 2.4 at 7.6 eV."]}, "run_times": {"this_property": ["HSE06 single point with band energies (72 atoms, 8 k-points, bands at 6 k-points): 45 s on 32 vCPUs (AMD EPYC).", "r²SCAN+rVV10 single point with independent-particle optics (72 atoms, 30 k-points, 308 bands, k·p interpolation between the k-points): 90 s on 16 vCPUs (AMD EPYC).", "r²SCAN+rVV10 single point with independent-particle optics (72 atoms, 30 k-points, 1 k-point for the optics, 116 empty bands): 62 s on 16 vCPUs (AMD EPYC).", "Together these used 65 vCPU-minutes."]}}